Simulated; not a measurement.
{"series": "Core levels after adsorption of EtSH on wurtzite ZnO(10-10)", "what_changes": "how the surface is ended", "about": "These values are gathered from the members' own records, and the series may have further members that aren't given here. A pair of members is compared in the methods that have both. The methods disagree on it if two put it in opposite orders, each by more than any stated margin, and it's otherwise too close to tell if one is within that margin. Signs are counted likewise. A percentage is null where the mean size is within the margin. Agreement between methods doesn't show that they're right.", "quantities": [{"quantity": "S 2p3/2 binding energy from the clean face's vacuum level, in eV", "methods_and_checks": ["Plane-wave PAW DFT in VASP 6.6.1, as the difference of total energies with and without a core hole, corrected on a surface for the hole's periodic images. Each functional takes the same structure, which r²SCAN+rVV10 in our DFT code relaxed, mostly from a learned potential's proposal. Each element's binding energies are tied to one measured line, so the functionals' agreement on their size shows little, and it's their changes between members that test them. The runs have a frozen core, and on our test molecules r²SCAN's 2p shifts of Al, Si, P and S were on average 6 to 7% larger than all-electron PySCF's, by up to 0.6 eV, and some metals' were off by as large a share or more. A small shift whose initial- and final-state parts nearly cancel can be off by a larger one. A member with unlike atoms of an element gives the sort that its note names. Unless the quantity names an element, that atom can be of another element from one member to the next, as the one that binds comes first. Outside metals each face has its own zero, its vacuum level, so a change of binding energy between faces includes that of their potentials, and spectra wouldn't show it as it stands. Members can differ in their site and coverage, and their own records have the known errors."], "members": [{"member": "bare wurtzite ZnO(10-10)", "note": "2p3/2 of S in EtSH, bonded to H and C, and to Zn of the surface; its sort is unchecked against measurements", "r²SCAN": 169.57, "HSE06": 169.64, "PBEsol": 169.51}, {"member": "fluorinated wurtzite ZnO(10-10), with 11.9 F per nm²", "note": "2p3/2 of S in EtSH, bonded to H and C, and to Zn of the surface; its sort is unchecked against measurements", "r²SCAN": 170.85, "HSE06": 171.0, "PBEsol": 170.73}], "agreement": {"margin": 0.1, "all methods": {"on_each_member's_sign": {"agree": 2, "disagree": 0}, "on_each_pair's_order": {"agree": 1, "disagree": 0}}, "HSE06 against r²SCAN": {"on_each_member's_sign": {"agree": 2, "disagree": 0}, "on_each_pair's_order": {"agree": 1, "disagree": 0}, "mean_difference": 0.11, "mean_absolute_difference_as_percent_of_the_mean_size": 0.1, "mean_absolute_difference_in_changes_between_members_as_percent_of_their_mean_size": 6.3}, "PBEsol against r²SCAN": {"on_each_member's_sign": {"agree": 2, "disagree": 0}, "on_each_pair's_order": {"agree": 1, "disagree": 0}, "mean_difference": -0.09, "mean_absolute_difference_as_percent_of_the_mean_size": 0.1, "mean_absolute_difference_in_changes_between_members_as_percent_of_their_mean_size": 4.7}}}, {"quantity": "shift from free EtSH's S bonded to H and C, in eV", "methods_and_checks": ["Plane-wave PAW DFT in VASP 6.6.1, as the difference of total energies with and without a core hole, corrected on a surface for the hole's periodic images. Each functional takes the same structure, which r²SCAN+rVV10 in our DFT code relaxed, mostly from a learned potential's proposal. Each element's binding energies are tied to one measured line, so the functionals' agreement on their size shows little, and it's their changes between members that test them. The runs have a frozen core, and on our test molecules r²SCAN's 2p shifts of Al, Si, P and S were on average 6 to 7% larger than all-electron PySCF's, by up to 0.6 eV, and some metals' were off by as large a share or more. A small shift whose initial- and final-state parts nearly cancel can be off by a larger one. A member with unlike atoms of an element gives the sort that its note names. Unless the quantity names an element, that atom can be of another element from one member to the next, as the one that binds comes first. Outside metals each face has its own zero, its vacuum level, so a change of binding energy between faces includes that of their potentials, and spectra wouldn't show it as it stands. Members can differ in their site and coverage, and their own records have the known errors."], "members": [{"member": "bare wurtzite ZnO(10-10)", "note": "2p3/2 of S in EtSH, bonded to H and C, and to Zn of the surface; counted from free EtSH's S bonded to H and C; its sort is unchecked against measurements", "r²SCAN": 0.39, "HSE06": 0.45, "PBEsol": 0.29}, {"member": "fluorinated wurtzite ZnO(10-10), with 11.9 F per nm²", "note": "2p3/2 of S in EtSH, bonded to H and C, and to Zn of the surface; counted from free EtSH's S bonded to H and C; its sort is unchecked against measurements", "r²SCAN": 1.68, "HSE06": 1.81, "PBEsol": 1.51}], "agreement": {"margin": 0.1, "all methods": {"on_each_member's_sign": {"agree": 2, "disagree": 0}, "on_each_pair's_order": {"agree": 1, "disagree": 0}}, "HSE06 against r²SCAN": {"on_each_member's_sign": {"agree": 2, "disagree": 0}, "on_each_pair's_order": {"agree": 1, "disagree": 0}, "mean_difference": 0.095, "mean_absolute_difference_as_percent_of_the_mean_size": 9.2, "mean_absolute_difference_in_changes_between_members_as_percent_of_their_mean_size": 5.4}, "PBEsol against r²SCAN": {"on_each_member's_sign": {"agree": 2, "disagree": 0}, "on_each_pair's_order": {"agree": 1, "disagree": 0}, "mean_difference": -0.135, "mean_absolute_difference_as_percent_of_the_mean_size": 13.0, "mean_absolute_difference_in_changes_between_members_as_percent_of_their_mean_size": 5.4}}}, {"quantity": "C 1s binding energy from the clean face's vacuum level, in eV", "methods_and_checks": ["Plane-wave PAW DFT in VASP 6.6.1, as the difference of total energies with and without a core hole, corrected on a surface for the hole's periodic images. Each functional takes the same structure, which r²SCAN+rVV10 in our DFT code relaxed, mostly from a learned potential's proposal. Each element's binding energies are tied to one measured line, so the functionals' agreement on their size shows little, and it's their changes between members that test them. The runs have a frozen core, and on our test molecules r²SCAN's 2p shifts of Al, Si, P and S were on average 6 to 7% larger than all-electron PySCF's, by up to 0.6 eV, and some metals' were off by as large a share or more. A small shift whose initial- and final-state parts nearly cancel can be off by a larger one. A member with unlike atoms of an element gives the sort that its note names. Unless the quantity names an element, that atom can be of another element from one member to the next, as the one that binds comes first. Outside metals each face has its own zero, its vacuum level, so a change of binding energy between faces includes that of their potentials, and spectra wouldn't show it as it stands. Members can differ in their site and coverage, and their own records have the known errors."], "members": [{"member": "bare wurtzite ZnO(10-10)", "note": "1s of C in EtSH, bonded to 2 H, C and S; its sort is unchecked against measurements", "r²SCAN": 291.25, "HSE06": 291.34, "PBEsol": 291.18}, {"member": "fluorinated wurtzite ZnO(10-10), with 11.9 F per nm²", "note": "1s of C in EtSH, bonded to 2 H, C and S; its sort is unchecked against measurements", "r²SCAN": 292.34, "HSE06": 292.49, "PBEsol": 292.22}], "agreement": {"margin": 0.1, "all methods": {"on_each_member's_sign": {"agree": 2, "disagree": 0}, "on_each_pair's_order": {"agree": 1, "disagree": 0}}, "HSE06 against r²SCAN": {"on_each_member's_sign": {"agree": 2, "disagree": 0}, "on_each_pair's_order": {"agree": 1, "disagree": 0}, "mean_difference": 0.12, "mean_absolute_difference_as_percent_of_the_mean_size": 0.0, "mean_absolute_difference_in_changes_between_members_as_percent_of_their_mean_size": 5.5}, "PBEsol against r²SCAN": {"on_each_member's_sign": {"agree": 2, "disagree": 0}, "on_each_pair's_order": {"agree": 1, "disagree": 0}, "mean_difference": -0.095, "mean_absolute_difference_as_percent_of_the_mean_size": 0.0, "mean_absolute_difference_in_changes_between_members_as_percent_of_their_mean_size": 4.6}}}, {"quantity": "shift from free EtSH's C bonded to 2 H, C and S, in eV", "methods_and_checks": ["Plane-wave PAW DFT in VASP 6.6.1, as the difference of total energies with and without a core hole, corrected on a surface for the hole's periodic images. Each functional takes the same structure, which r²SCAN+rVV10 in our DFT code relaxed, mostly from a learned potential's proposal. Each element's binding energies are tied to one measured line, so the functionals' agreement on their size shows little, and it's their changes between members that test them. The runs have a frozen core, and on our test molecules r²SCAN's 2p shifts of Al, Si, P and S were on average 6 to 7% larger than all-electron PySCF's, by up to 0.6 eV, and some metals' were off by as large a share or more. A small shift whose initial- and final-state parts nearly cancel can be off by a larger one. A member with unlike atoms of an element gives the sort that its note names. Unless the quantity names an element, that atom can be of another element from one member to the next, as the one that binds comes first. Outside metals each face has its own zero, its vacuum level, so a change of binding energy between faces includes that of their potentials, and spectra wouldn't show it as it stands. Members can differ in their site and coverage, and their own records have the known errors."], "members": [{"member": "bare wurtzite ZnO(10-10)", "note": "1s of C in EtSH, bonded to 2 H, C and S; counted from free EtSH's C bonded to 2 H, C and S; its sort is unchecked against measurements", "r²SCAN": -0.29, "HSE06": -0.22, "PBEsol": -0.4}, {"member": "fluorinated wurtzite ZnO(10-10), with 11.9 F per nm²", "note": "1s of C in EtSH, bonded to 2 H, C and S; counted from free EtSH's C bonded to 2 H, C and S; its sort is unchecked against measurements", "r²SCAN": 0.8, "HSE06": 0.94, "PBEsol": 0.63}], "agreement": {"margin": 0.1, "all methods": {"on_each_member's_sign": {"agree": 2, "disagree": 0}, "on_each_pair's_order": {"agree": 1, "disagree": 0}}, "HSE06 against r²SCAN": {"on_each_member's_sign": {"agree": 2, "disagree": 0}, "on_each_pair's_order": {"agree": 1, "disagree": 0}, "mean_difference": 0.105, "mean_absolute_difference_as_percent_of_the_mean_size": 19.3, "mean_absolute_difference_in_changes_between_members_as_percent_of_their_mean_size": 6.4}, "PBEsol against r²SCAN": {"on_each_member's_sign": {"agree": 2, "disagree": 0}, "on_each_pair's_order": {"agree": 1, "disagree": 0}, "mean_difference": -0.14, "mean_absolute_difference_as_percent_of_the_mean_size": 25.7, "mean_absolute_difference_in_changes_between_members_as_percent_of_their_mean_size": 5.5}}}, {"quantity": "shift from free EtSH's C bonded to 3 H and C, in eV", "methods_and_checks": ["Plane-wave PAW DFT in VASP 6.6.1, as the difference of total energies with and without a core hole, corrected on a surface for the hole's periodic images. Each functional takes the same structure, which r²SCAN+rVV10 in our DFT code relaxed, mostly from a learned potential's proposal. Each element's binding energies are tied to one measured line, so the functionals' agreement on their size shows little, and it's their changes between members that test them. The runs have a frozen core, and on our test molecules r²SCAN's 2p shifts of Al, Si, P and S were on average 6 to 7% larger than all-electron PySCF's, by up to 0.6 eV, and some metals' were off by as large a share or more. A small shift whose initial- and final-state parts nearly cancel can be off by a larger one. A member with unlike atoms of an element gives the sort that its note names. Unless the quantity names an element, that atom can be of another element from one member to the next, as the one that binds comes first. Outside metals each face has its own zero, its vacuum level, so a change of binding energy between faces includes that of their potentials, and spectra wouldn't show it as it stands. Members can differ in their site and coverage, and their own records have the known errors."], "members": [{"member": "bare wurtzite ZnO(10-10)", "note": "1s of C in EtSH, bonded to 3 H and C; counted from free EtSH's C bonded to 3 H and C; its sort is unchecked against measurements", "r²SCAN": -0.18, "HSE06": -0.12, "PBEsol": -0.3}, {"member": "fluorinated wurtzite ZnO(10-10), with 11.9 F per nm²", "note": "1s of C in EtSH, bonded to 3 H and C; counted from free EtSH's C bonded to 3 H and C; its sort is unchecked against measurements", "r²SCAN": 0.52, "HSE06": 0.62, "PBEsol": 0.39}], "agreement": {"margin": 0.1, "all methods": {"on_each_member's_sign": {"agree": 2, "disagree": 0}, "on_each_pair's_order": {"agree": 1, "disagree": 0}}, "HSE06 against r²SCAN": {"on_each_member's_sign": {"agree": 2, "disagree": 0}, "on_each_pair's_order": {"agree": 1, "disagree": 0}, "mean_difference": 0.08, "mean_absolute_difference_as_percent_of_the_mean_size": 22.9, "mean_absolute_difference_in_changes_between_members_as_percent_of_their_mean_size": 5.7}, "PBEsol against r²SCAN": {"on_each_member's_sign": {"agree": 2, "disagree": 0}, "on_each_pair's_order": {"agree": 1, "disagree": 0}, "mean_difference": -0.125, "mean_absolute_difference_as_percent_of_the_mean_size": 35.7, "mean_absolute_difference_in_changes_between_members_as_percent_of_their_mean_size": 1.4}}}, {"quantity": "shift from the substrate's own line, of a surface atom that the species has changed, in eV", "methods_and_checks": ["Plane-wave PAW DFT in VASP 6.6.1, as the difference of total energies with and without a core hole, corrected on a surface for the hole's periodic images. Each functional takes the same structure, which r²SCAN+rVV10 in our DFT code relaxed, mostly from a learned potential's proposal. Each element's binding energies are tied to one measured line, so the functionals' agreement on their size shows little, and it's their changes between members that test them. The runs have a frozen core, and on our test molecules r²SCAN's 2p shifts of Al, Si, P and S were on average 6 to 7% larger than all-electron PySCF's, by up to 0.6 eV, and some metals' were off by as large a share or more. A small shift whose initial- and final-state parts nearly cancel can be off by a larger one. A member with unlike atoms of an element gives the sort that its note names. Unless the quantity names an element, that atom can be of another element from one member to the next, as the one that binds comes first. Outside metals each face has its own zero, its vacuum level, so a change of binding energy between faces includes that of their potentials, and spectra wouldn't show it as it stands. Members can differ in their site and coverage, and their own records have the known errors."], "members": [{"member": "bare wurtzite ZnO(10-10)", "note": "2p3/2 of surface Zn bonded to 3 O, and to S of the species; its sort is unchecked against measurements", "r²SCAN": 0.34, "HSE06": 0.33, "PBEsol": 0.36}, {"member": "fluorinated wurtzite ZnO(10-10), with 11.9 F per nm²", "note": "2p3/2 of surface Zn bonded to 2 F and O, and to S of the species; its sort is unchecked against measurements", "r²SCAN": 0.84, "HSE06": 0.85, "PBEsol": 0.83}], "agreement": {"margin": 0.1, "all methods": {"on_each_member's_sign": {"agree": 2, "disagree": 0}, "on_each_pair's_order": {"agree": 1, "disagree": 0}}, "HSE06 against r²SCAN": {"on_each_member's_sign": {"agree": 2, "disagree": 0}, "on_each_pair's_order": {"agree": 1, "disagree": 0}, "mean_difference": 0.0, "mean_absolute_difference_as_percent_of_the_mean_size": 1.7, "mean_absolute_difference_in_changes_between_members_as_percent_of_their_mean_size": 4.0}, "PBEsol against r²SCAN": {"on_each_member's_sign": {"agree": 2, "disagree": 0}, "on_each_pair's_order": {"agree": 1, "disagree": 0}, "mean_difference": 0.005, "mean_absolute_difference_as_percent_of_the_mean_size": 2.5, "mean_absolute_difference_in_changes_between_members_as_percent_of_their_mean_size": 6.0}}}]}